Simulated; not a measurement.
{"material": "amorphous W₃₃Ni₂₅P₂₅B₁₇", "nominal_atomic_percent": {"B": 17.0, "Ni": 25.0, "P": 25.0, "W": 33.0}, "how_its_cells_were_made": "The learned potential PET-MAD-S 1.6 cooled 6 melts of about 100 atoms (starting temperature 4100 to 4500 K) at 110 to 120 K/ps, with its pressure corrected to DFT's, to 45% of their starting temperature, and then to 300 K in a few ps. VASP, in r²SCAN at one k-point, without spin, then relaxed each glass's atoms and volume at 0 K. So fast a quench leaves more disorder than a real glass has, and the composition may really crystallise or unmix.", "cell": "Number 5 of 5. One cell's values scatter about the glass's.", "atoms_in_the_cell": {"B": 17, "Ni": 25, "P": 25, "W": 33}, "structure": {"method": "A learned potential's quench, relaxed in r²SCAN by VASP.", "cubic_cell_side_angstrom": 10.808, "positions_angstrom": {"B": [[4.02, 5.72, 9.76], [3.89, 8.01, 4.5], [6.13, 4.18, 8.47], [7.95, 6.57, 10.66], [8.16, 1.89, 4.54], [3.29, 7.47, 2.84], [7.88, 10.74, 0.85], [3.09, 6.52, 8.43], [7.78, 1.94, 6.28], [4.01, 5.97, 2.13], [8.52, 9.53, 1.79], [2.09, 10.35, 3.17], [10.75, 6.87, 3.92], [4.91, 7.0, 5.4], [6.78, 8.03, 10.41], [6.78, 8.85, 8.65], [3.1, 3.68, 7.5]], "Ni": [[6.42, 10.39, 2.44], [9.07, 2.14, 8.02], [4.24, 3.53, 9.08], [2.23, 4.84, 9.18], [4.24, 0.2, 1.12], [3.35, 2.93, 5.54], [6.23, 2.29, 9.47], [1.1, 6.7, 8.07], [0.85, 8.82, 6.78], [2.36, 5.23, 6.6], [8.67, 8.27, 7.74], [10.48, 3.66, 10.14], [3.29, 7.06, 0.57], [10.17, 5.6, 6.62], [0.8, 3.53, 7.56], [8.99, 5.94, 4.54], [5.38, 8.63, 1.0], [0.79, 0.61, 1.93], [6.56, 5.82, 5.01], [3.93, 9.49, 3.11], [7.83, 7.67, 1.54], [9.4, 0.59, 5.53], [2.23, 8.39, 9.3], [1.52, 3.97, 4.44], [3.07, 1.29, 3.33]], "P": [[10.56, 4.78, 3.62], [4.42, 1.16, 9.17], [0.56, 1.9, 9.03], [7.91, 0.99, 9.6], [10.78, 8.37, 8.97], [1.05, 5.13, 0.18], [7.48, 5.88, 2.81], [9.63, 4.29, 8.2], [7.11, 9.0, 4.15], [5.64, 3.66, 0.3], [6.49, 1.96, 3.29], [1.02, 6.77, 5.91], [5.41, 3.99, 5.25], [1.08, 2.21, 5.74], [8.13, 6.61, 6.41], [2.71, 1.83, 1.14], [3.16, 3.51, 3.05], [9.64, 9.31, 6.08], [3.56, 9.26, 0.01], [4.28, 0.87, 5.28], [2.48, 9.95, 7.8], [9.32, 3.0, 1.14], [0.05, 9.83, 0.33], [10.59, 7.49, 1.9], [0.16, 10.65, 3.91]], "W": [[1.71, 8.29, 4.27], [9.53, 5.49, 1.17], [5.99, 10.37, 10.12], [9.49, 8.75, 3.61], [8.69, 9.27, 10.12], [4.84, 5.48, 7.17], [5.55, 7.35, 3.16], [2.0, 0.02, 5.54], [1.95, 0.22, 10.29], [7.8, 4.3, 9.95], [6.26, 8.25, 6.42], [1.58, 5.93, 2.43], [4.81, 7.78, 9.2], [9.69, 3.23, 5.43], [7.0, 6.46, 8.62], [10.39, 10.62, 8.11], [5.53, 4.29, 2.81], [1.73, 8.85, 1.59], [7.71, 10.68, 7.55], [9.83, 6.27, 9.53], [5.78, 6.1, 0.54], [9.9, 1.11, 10.74], [7.17, 1.99, 1.03], [7.65, 4.22, 6.84], [2.55, 1.56, 7.8], [5.54, 2.4, 6.97], [3.57, 5.64, 4.38], [3.36, 7.92, 6.69], [3.38, 4.35, 0.73], [8.39, 3.67, 3.15], [6.59, 0.36, 5.12], [8.97, 0.7, 2.74], [4.92, 10.32, 7.36]]}}, "density": {"method": "The volume that VASP's r²SCAN gave after the learned potential's quench.", "known_error": "Against 31 measured amorphous metals it was 3% high on average, and its root-mean-square error in a change was 9%.", "g_per_cm3": 11.2}, "resistivity": {"method": "Calculated by the Kubo–Greenwood formula, in r²SCAN without spin, by our plane-wave PAW DFT code, at 500 eV on a shifted 3×3×3 mesh. The formula's delta function is broadened to a half-width of 0.1 eV at 1/e of its height. The conductivity is averaged over the axes. The structure is VASP's relaxed one, with no thermal motion, so the temperature enters only by the Fermi function. Spin–orbit coupling, localisation beyond the cell, and a real sample's impurities, voids and surfaces are left out.", "known_error": "It narrowly missed our bar on 93 measured amorphous metals with under 40% of Mn, Fe and Co. It was about 10% low on average, and the root-mean-square error of the logarithm was 26% (32% among films), against 53% for one constant. By a split made afterwards, the 71 that are based on transition metals give 21% against 28%, with 83% of clearly different pairs in the right order, where our bar is 85%. All ten that measure over 300 µΩ cm came out at 0.4 to 0.7 of that. Only one of the 93 held nitrogen, and none was a boride or phosphide of an early transition metal.", "cautions": ["Some of these results are doubtful; see the notes after them."], "at_300_k_microohm_cm": 214.0, "at_other_broadenings_microohm_cm": {"0.05 eV": 232.0, "0.2 eV": 207.0, "0.4 eV": 195.0}, "notes_on_the_results": {"cautions": ["In this cell, the program found no broadening at which the conductivity is level at 300 K.", "The ten checked alloys that were calculated at over 200 µΩ cm came out at 0.5 to 1.4 of their measured values, and mostly too low."]}}, "density_of_states": {"method": "Our sums over the same levels, in r²SCAN without spin, by our plane-wave PAW DFT code, each broadened by exp(−x²/s²) with s = 0.15 eV, and counting both spins.", "known_error": "It wasn't checked against measurements. A measured Sommerfeld coefficient is larger than the bare one, by the electrons' coupling to vibrations and spins.", "at_the_fermi_level_per_ev_and_atom": 0.44}, "run_times": ["r²SCAN ground state and Kubo–Greenwood sums in our DFT code (100 atoms): 149 s on 16 vCPUs (AMD EPYC)."]}